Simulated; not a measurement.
{"formula": "Tl2Cu3Br8", "space_group": "C2/m", "property": "optical response and colour of a metal", "method": {"name": "r²SCAN+U+rVV10 (U = 3 eV on Cu)", "program": "dft", "known_error": "In our tests on 21 metals, its reflectance near 633 nm missed the measured one by 4 percentage points in the median, but by 19 to 28 in copper, TiN and AuAl₂, and in an earlier test by 38 in VN."}, "notes": ["The spectrum is that of independent particles, without local fields or spin–orbit coupling. The free electrons' damping isn't calculated, but taken as 0.1 eV. The transitions between bands are smeared by 0.1 eV, and their lifetimes, which would smooth peaks and dips, are left out.", "A reflectance is a flat surface's at normal incidence, and the colour is that of its mirror reflection in daylight. They and ε are means over polarisations. The film is free-standing and has that mean ε, and the sunlight is AM1.5G. The sphere is far smaller than the wavelength, and a value for a range is a mean over photon energy. The dip is the lowest clear local minimum from 390 to 750 nm, and its place is only rough.", "The lowest plasmon is taken as the first energy at which ε₁ rises through zero with an ε₂ under 2, or under 5 if that zero is sharp. The strongest peak of energy loss can lie far higher. Over 8 eV ε₁ often grazes zero, so the plasmon can be many eV wide, and another zero could have counted. Its energy hasn't been tested against measurement."], "caution": "The crystal's structure or ground state is in some doubt; see the notes after the results.", "values": {"unscreened_plasma_energy_of_free_electrons_eV": 1.69, "least_unscreened_plasma_energy_over_polarisations_eV": 1.13, "polarisation_of_plasmon_and_onset": "in the direction in which the crystal conducts best", "lowest_plasmon_eV": 14.99, "interband_onset_eV": null, "reflectance_percent": {"450 nm": 8, "550 nm": 14, "633 nm": 29, "650 nm": 30}, "permittivity_at_633_nm": {"ε1": -0.04, "ε2": 3.9}, "dip_in_reflectance": {"wavelength_nm": 440, "reflectance_percent": 8}, "interband_ε2": {"0.5 eV": 17, "0.75 eV": 15, "1 eV": 9.6, "1.25 eV": 7.0, "1.5 eV": 6.3, "2 eV": 3.5, "3 eV": 1.1, "5 eV": 2.9}, "plasmonic_quality_−ε1/ε2_at_633_nm": 0.01, "colour_CIELAB": {"L*": 48, "a*": 17, "b*": 22, "C*": 28}, "sunlight_absorbed_by_an_opaque_piece_percent": 72, "daylight_through_a_10_nm_film_percent": 80, "width_of_hyperbolic_range_eV": 0.0, "absorption_of_a_small_sphere_in_water_um2_per_um3": {"400 to 700 nm": 18, "700 to 1350 nm": 14}, "mean_interband_ε2_from_800_to_2500_nm": 11}, "structure": {"cell": {"a": 13.786, "b": 8.187, "c": 6.423, "beta": 105.51}, "sites": [["Tl", "4i", 0.2475, 0, 0.5252], ["Cu", "2a", 0, 0, 0], ["Cu", "4h", 0, 0.3336, 0.5], ["Br", "4i", 0.1334, 0, 0.8185], ["Br", "4i", 0.3734, 0, 0.2365], ["Br", "8j", 0.1006, 0.2382, 0.2631]], "relaxed_in": "r²SCAN+U+rVV10 (U = 3 eV on Cu)", "starting_structure": "a calculated one from the Alexandria database"}, "ground_state": {"method": "r²SCAN+U+rVV10", "program": "dft", "energy_above_hull_meV_per_atom": 92, "magnetic_order": "none"}, "notes_on_the_results": {"notes": ["The free electrons' plasma energy is 1.69 eV (2.1 at 4° from a, 1.7 along b and 1.1 nearly perpendicular to the ab plane). The plasmon is given for light polarised in the direction in which the crystal conducts best. That polarisation's ε₁ first rises through zero at 0.63 eV, but with an ε₂ of 24 that is too damped to count as a plasmon. The lowest zero that is sharp, or has little loss, is the plasmon at 14.99 eV.", "For light polarised in the direction in which the crystal conducts best, the ε₂ of the transitions between bands is already over 1 at 0.3 eV, the lowest energy that is looked at, so no onset is given. But it falls under 1 higher up. Counting only energies below 5 eV, it stays there longest from 3.16 eV, and that stretch ends at 3.79 eV. A clear window, in which it stays under 1 just above the plasmon, is looked for only where the plasmon lies under 5 eV.", "At 633 nm, by axis, ε is −2.0 + 3.7i at 33° from c, 0.87 + 5.1i at 49° from a and 0.97 + 2.7i along b. Depending on the polarisation, the reflectance runs from 17 to 42%, a contrast of 25 points.", "Between 0.5 and 5 eV, a small sphere of it in water absorbs with its most prominent peak at 2.04 eV, where its cross-section for each volume is 33 μm² per μm³ and ε is −1.4 + 3.1i for the polarisation that absorbs most. The sphere's plasmon needs ε₁ near −3.5 and a small ε₂.", "From 0.3 eV, the lowest energy that is looked at, to 2.37 eV, ε₁ is negative for one polarisation and positive for another. But to count as hyperbolic it has to be larger in size than ε₂ in both, and no such range is 0.05 eV wide. Within that stretch it comes nearest at 1.56 eV, where ε is −5.9 + 7.1i at 35° from a and 4.8 + 5.7i at 51° from c.", "r²SCAN+U+rVV10 puts the filled d bands of Cu too high, so any transitions from them begin too low, in a true metal by some tenths of an eV.", "The remaining notes are on the crystal's structure and ground state.", "The crystal's relaxation moved far from the starting structure.", "The crystal comes out as a metal with its U, which suits insulators: a U favours moments, and an order of charges or orbitals that would open a gap can be missed."]}, "run_times": {"this_property": ["r²SCAN+U+rVV10 single point with independent-particle optics (13 atoms, 252 k-points, 63-point k-mesh for the optics, 167 bands, k·p interpolation between the k-points): 4.0 min on 16 vCPUs (Intel Xeon)."]}}